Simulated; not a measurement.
{"formula": "NiCo2Te4", "space_group": "C2/m", "property": "altermagnetism and spin splitting", "method": {"name": "r²SCAN", "program": "dft", "known_error": "Its classing of a given order agreed with a second analysis for all 137 antiferromagnets in our tests, so it is as sure as the calculated order and structure."}, "notes": ["In the calculated order, spins are opposed in all of the Co–Ni pairs at 2.77 Å and in all of the Co–Co pairs at 3.74 Å. The real crystal's pattern can be another.", "The values leave out spin–orbit coupling.", "The remaining notes are on the crystal's structure and ground state.", "r²SCAN puts the magnetic metals Cr, Fe and Co too low in energy beside many of their compounds, so this crystal's energy above the hull may be too high."], "caution": "The crystal's structure or ground state is in some doubt; see the notes after the results.", "structure": {"cell": {"a": 12.717, "b": 3.885, "c": 6.656, "beta": 121}, "sites": [["Ni", "2a", 0, 0, 0], ["Co", "4i", 0.2539, 0, 0.264], ["Te", "4i", 0.1304, 0, 0.467], ["Te", "4i", 0.3663, 0, 0.0306]], "relaxed_in": "r²SCAN", "starting_structure": "a calculated one from the Alexandria database"}, "values": {"is_altermagnet": false, "largest_spin_moment_within_a_sphere_μB": 0.49}, "ground_state": {"method": "r²SCAN", "program": "dft", "energy_above_hull_meV_per_atom": 59, "magnetic_order": "antiferromagnetic"}, "notes_on_the_results": {"notes": ["It isn't an altermagnet, since a translation takes one spin's atoms to the other's, which makes the two spins' bands the same at every k-point. None of the orders that were searched is one.", "The remaining notes are on the crystal's structure and ground state.", "Another structure of this formula, one built by analogy with a form of NiCo₂S₄, in space group Fd-3m, lies 59 meV per atom below the crystal.", "DFT often gives a metal weak moments that the real one lacks, so this one's may not be real."]}}